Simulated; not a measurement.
{"formula": "LuPS4", "space_group": "P2_1/c", "property": "band gap", "method": {"name": "HSE06, without phonons or spin–orbit coupling, but for the values that name the coupling", "program": "dft", "known_error": "In our tests on 150 semiconductors to which it gave 1 to 4 eV, HSE06 missed the measured gap by 0.3 eV on average, and was up to about 1 eV too narrow in ionic ones."}, "values": {"band_gap_eV": 3.13, "gap_type": "direct", "valence_top_at": "Γ", "conduction_bottom_at": "Γ", "least_direct_gap_eV": 3.13, "band_gap_with_spin_orbit_eV": 3.13}, "structure": {"cell": {"a": 8.128, "b": 6.43, "c": 12.464, "beta": 122.48}, "sites": [["Lu", "4e", 0.0608, 0.1761, 0.1662], ["P", "4e", 0.2009, 0.2272, 0.4661], ["S", "4e", 0.0871, 0.7332, 0.5894], ["S", "4e", 0.2346, 0.5439, 0.8917], ["S", "4e", 0.2547, 0.0522, 0.8696], ["S", "4e", 0.3738, 0.2458, 0.6556]], "relaxed_in": "r²SCAN+rVV10", "starting_structure": "a measured one from the Crystallography Open Database"}, "ground_state": {"method": "r²SCAN+rVV10", "program": "dft", "energy_above_hull_meV_per_atom": 0, "band_gap_eV": 2.41, "magnetic_order": "none"}, "notes_on_the_results": {"notes": ["Spin–orbit coupling doesn't change the gap in r²SCAN on this structure, and so is taken not to change HSE06's."]}, "run_times": {"this_property": ["HSE06 single point with band energies (24 atoms, 18 k-points, bands at 6 k-points): 55 s on 16 vCPUs (AMD EPYC).", "r²SCAN single point (24 atoms, 18 k-points): 14 s on 4 vCPUs (AMD EPYC).", "r²SCAN single point (24 atoms, 72 k-points): 12 s on 16 vCPUs (AMD EPYC).", "r²SCAN single point with band energies, 2 runs (24 atoms, 18 k-points): 7 s (bands at 11 k-points) and 20 s (bands at 53 k-points) on 16 vCPUs (AMD EPYC).", "r²SCAN+SOC single point with band energies (24 atoms, 18 k-points, with a search for the band edges over many further k-points): 26 s on 16 vCPUs (AMD EPYC).", "Together these used 33 vCPU-minutes.", "Of these, the runs added for a study of the band edges with spin–orbit coupling (methods run: r²SCAN, r²SCAN+SOC) used 18 vCPU-minutes.", "A calculation may also rest on runs that weren't added for it."]}}